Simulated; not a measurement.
{"formula": "TlPbLaBr6", "space_group": "P-31c", "property": "refractive index and optical absorption", "method": {"name": "r²SCAN with spin–orbit coupling, by independent particles, with the shift that would give HSE06's gap without the coupling, and without excitons, local fields or phonons", "program": "dft", "known_error": "In our tests it missed 15 measured gaps of compounds of Tl, Pb or Bi by 0.4 eV on average, mostly too low, and eight refractive indices were 4% too high."}, "notes": ["Each transition is smeared by 0.1 eV, which limits how well an onset is placed.", "r²SCAN misplaces the f levels of La, so the transitions from or to them are unreliable.", "In our tests on five halides of Tl or Pb, HSE06's gap with the coupling was 0.4 to 1.0 eV narrower than the measured one.", "The remaining notes are on the crystal's structure and ground state.", "Without spin–orbit coupling, the gap in r²SCAN+rVV10 of a halide of Tl or Pb is typically about 10% too narrow.", "With spin–orbit coupling a gap in r²SCAN+rVV10 is usually too narrow, so it needn't be nearer the real one than the gap without."], "structure": {"cell": {"a": 7.723, "c": 13.459}, "sites": [["Tl", "2b", 0, 0, 0], ["Pb", "2c", "1/3", "2/3", 0.25], ["La", "2d", "2/3", "1/3", 0.25], ["Br", "12i", 0.0072, 0.367, 0.6255]], "relaxed_in": "r²SCAN+rVV10", "starting_structure": "a calculated one from the Alexandria database"}, "values": {"refractive_index_at_long_wavelengths": 1.97, "electronic_permittivity": 3.9, "refractive_index_at_589_nm": 2.05, "refractive_index_at_589_nm_by_polarisation": {"across c": 2.07, "along c": 2.01}, "birefringence_at_long_wavelengths": 0.047, "birefringence_at_589_nm": 0.054, "abbe_number": 17, "onset_of_direct_absorption_at_1_per_μm_eV": 3.89, "onset_above_band_gap_eV": 0.02, "onset_of_direct_absorption_at_10_per_μm_eV": 4.27, "direct_absorption_at_589_nm_per_μm": 0, "efficiency_of_an_ideal_solar_cell_0.5_μm_thick_by_direct_absorption_percent": 0.1}, "ground_state": {"method": "r²SCAN+rVV10", "program": "dft", "energy_above_hull_meV_per_atom": 80, "magnetic_order": "none"}, "notes_on_the_results": {"notes": ["Every transition is moved up by 0.77 eV, which without the coupling would make the least direct gap 4.36 eV, as in HSE06. The coupling narrows r²SCAN's least direct gap by 0.49 eV, to 3.11 eV, which the shift makes 3.87 eV. It narrows r²SCAN's band gap by 0.49 eV, and the same change turns the 4.36 eV in HSE06 into 3.87 eV.", "The polarisations' onsets lie close together: their spread, from where one reaches 1 per μm to where all do, is 0.02 eV.", "Up to 11 eV, the mean ε₂, smoothed by 0.1 eV, has peaks of 3.1 at 4.5 eV and 6.1 at 5.6 eV.", "Without the coupling, by the same functional and shift, absorption would reach 1 per μm at 4.59 eV, which is 0.23 eV above its band gap of 4.36 eV; the spread between polarisations would be 0.19 eV; the index at 589 nm would be 2.01; the Abbe number would be 20.9; a film's efficiency would be 0.0%.", "HSE06's own gap with the coupling is 3.51 eV, where this spectrum takes 3.87."]}, "run_times": {"this_property": ["r²SCAN single point, 2 runs (18 atoms): 5 s (18 k-points) and 31 s (75 k-points) on 4 vCPUs.", "r²SCAN single point with band energies (18 atoms, 18 k-points, bands at 30 k-points): 15 s on 16 vCPUs (Intel Xeon).", "r²SCAN single point with band energies (18 atoms, 18 k-points, bands at 9 k-points): 32 s on 4 vCPUs (Intel Xeon).", "HSE06 single point with band energies (18 atoms, 12 k-points, bands at 3 k-points): 44 s on 16 vCPUs (Intel Xeon).", "r²SCAN+SOC single point with band energies (18 atoms, 18 k-points, with a search for the band edges over many further k-points): 9 s on 16 vCPUs (AMD EPYC).", "r²SCAN+SOC single point with independent-particle optics (18 atoms, 48 k-points, 1,296-point k-mesh for the optics, 442 bands): 21 min on 16 vCPUs (Intel Xeon).", "r²SCAN single point with independent-particle optics (18 atoms, 48 k-points, 1,296-point k-mesh for the optics, 221 bands): 2.6 min on 16 vCPUs (Intel Xeon).", "r²SCAN single point with independent-particle optics (18 atoms, 48 k-points, 221 bands, k·p interpolation between the k-points): 3.4 min on 4 vCPUs (Intel Xeon).", "Together these used 6.9 vCPU-hours."]}}